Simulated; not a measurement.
{"formula": "CuGe12Si16P3", "space_group": "P1", "property": "elastic stiffness", "method": {"name": "r²SCAN, from the stresses under strains of about 1% with the atoms relaxed, at 0 K", "program": "dft", "known_error": "In our tests of r²SCAN on semiconductors and insulators without moments, the bulk modulus was typically 6% from the measured one (167 crystals), and the shear modulus 4%, mostly too high (57). The strained cells have tetrahedra with Blöchl's correction."}, "notes": ["The constants are the independent ones, in Voigt's notation, with x along a and y in the plane of a and b.", "The first three moduli are a polycrystal's, as Hill's means of Reuss's and Voigt's bounds, and they give the sound speeds and the Debye temperature. The hydrostatic bulk modulus is a single crystal's, in the limit of zero pressure. The minimum conductivity is Cahill's estimate of what vibrations alone would carry in the same solid fully disordered, at high temperature, and isn't the crystal's.", "An elastically stable crystal can still have unstable vibrations.", "The remaining notes are on the crystal's structure and ground state.", "In an intermetallic compound, boride, carbide or silicide of a transition metal, the gap in r²SCAN can be too wide as well as too narrow."], "structure": {"cell": {"a": 6.719, "b": 10.271, "c": 10.274, "alpha": 81.73, "beta": 83.77, "gamma": 70.95}, "sites": [["Cu", "1a", 0.0025, 0.0008, -0.0011], ["Ge", "1a", 0.3537, 0.8012, 0.3449], ["Ge", "1a", 0.3541, 0.6704, 0.7226], ["Ge", "1a", 0.3643, 0.2878, 0.852], ["Ge", "1a", 0.486, 0.1821, 0.4218], ["Ge", "1a", 0.4929, 0.5605, 0.2978], ["Ge", "1a", 0.4986, 0.0463, 0.8004], ["Ge", "1a", 0.8581, 0.6127, 0.9139], ["Ge", "1a", 0.8601, 0.3513, 0.6588], ["Ge", "1a", 0.8801, 0.9806, 0.8011], ["Ge", "1a", 0.9755, 0.3707, 0.8706], ["Ge", "1a", 0.9828, 0.1142, 0.605], ["Ge", "1a", 0.9866, 0.5002, 0.486], ["Si", "1a", 0.3584, 0.0408, 0.5968], ["Si", "1a", 0.359, 0.5483, 0.0939], ["Si", "1a", 0.3618, 0.168, 0.2119], ["Si", "1a", 0.3629, 0.4191, 0.4711], ["Si", "1a", 0.4845, 0.4311, 0.6757], ["Si", "1a", 0.4899, 0.8114, 0.5496], ["Si", "1a", 0.5006, 0.312, 0.0503], ["Si", "1a", 0.5027, 0.9304, 0.1684], ["Si", "1a", 0.861, 0.7349, 0.5354], ["Si", "1a", 0.8641, 0.1051, 0.3976], ["Si", "1a", 0.8716, 0.8633, 0.153], ["Si", "1a", 0.8713, 0.4782, 0.2801], ["Si", "1a", 0.9752, 0.8718, 0.36], ["Si", "1a", 0.9745, 0.7547, 0.7368], ["Si", "1a", 0.9838, 0.6295, 0.1183], ["Si", "1a", 0.9862, 0.2481, 0.2291], ["P", "1a", 0.3529, 0.9194, 0.9779], ["P", "1a", 0.4792, 0.6939, 0.9305], ["P", "1a", 0.8644, 0.2235, 0.0376]], "relaxed_in": "r²SCAN", "starting_structure": "a calculated one from the Open Quantum Materials Database"}, "values": {"bulk_modulus_GPa": 85.8, "shear_modulus_GPa": 61.8, "young_modulus_GPa": 149, "poisson_ratio": 0.21, "elastically_stable": true, "elastic_constants_GPa": {"C11": 176, "C12": 37.1, "C13": 45.1, "C22": 182, "C23": 37.9, "C33": 174, "C44": 57.8, "C55": 65.5, "C66": 56.7, "C14": -1.9, "C15": -2.7, "C16": -13.2, "C24": 6.7, "C25": -5.5, "C26": 0.7, "C34": -5.0, "C35": 8.2, "C36": 11.5, "C45": 11.6, "C46": -5.3, "C56": -1.7}, "density_g_per_cm3": 3.71, "hydrostatic_bulk_modulus_GPa": 85.8, "bulk_modulus_bounds_GPa": [85.8, 85.8], "shear_modulus_bounds_GPa": [60.1, 63.5], "universal_anisotropy_index": 0.28, "bulk_over_shear_modulus": 1.39, "young_moduli_along_x_y_z_GPa": [155, 168, 152], "linear_compressibilities_along_x_y_z_per_TPa": [3.86, 3.88, 3.91], "longitudinal_sound_speed_km_per_s": 6.74, "transverse_sound_speed_km_per_s": 4.08, "mean_sound_speed_km_per_s": 4.51, "debye_temperature_K": 489, "minimum_lattice_thermal_conductivity_W_per_m_K": 1.1}, "ground_state": {"method": "r²SCAN", "program": "dft", "energy_above_hull_meV_per_atom": 70, "magnetic_order": "none"}, "run_times": {"this_property": ["r²SCAN relaxation in a fixed cell for the elastic constants, 12 runs (32 atoms, 324 k-points): from 2.8 min to 4.8 min (both of those: 6 steps) on 16 vCPUs (AMD EPYC), summing to 43 min."]}}